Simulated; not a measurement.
{"formula": "Co3Ni", "space_group": "P-6m2", "property": "magnetic ground state among collinear orders", "method": {"name": "r²SCAN", "program": "dft", "known_error": "On metals of V to Ni other than oxides and halides in our tests, it told rightly whether a magnet has a net moment or is an antiferromagnet in 82 of 96, made strong magnets' net moments 14% too large on average, and gave moments to 13 of 22 that have no magnetic order. Its competing phases and elements may have used any of our builds. Put on one zero, their energies agreed within 0.13 meV per atom in nine of ten, but about one magnetic run in fifty ended in another state."}, "notes": ["The moments are spins alone, and a site's is that within a sphere whose radius is about 0.4 of its atom's shortest bond.", "A label such as Co1 counts that element's sites, in the structure's order.", "Moments that are too large can reverse the polarisation's sign, as they do in iron.", "r²SCAN puts the magnetic metals Cr, Fe and Co too low in energy beside many of their compounds, so one that has been made can seem unstable, most of all where that element is among its competing phases.", "In our tests r²SCAN made most magnetic metals' net moments too large, a few by over half. A weak moment can be several times too large, and even a large one may not be real."], "caution": "Some of these results are doubtful; see the notes after them.", "values": {"magnetic_order": "ferromagnetic", "kind_of_order_is_decided_in_this_method": true, "net_moment_μB_per_formula_unit": 6.07, "magnetisation_T": 1.67, "site_moments_μB": {"Co1": 1.89, "Co2": 1.93, "Ni": 0.79}, "spin_polarisation_at_fermi_level_percent": -65, "list_of_orders": [{"order": "parallel spins", "energy_meV_per_magnetic_atom": 0}, {"order": "spins opposed in none of the Co1–Co2 pairs at 2.46 Å, half of the Co2–Ni pairs at 2.47 Å and half of the Co1–Ni pairs at 4.03 Å (0.5 μB on Ni)", "energy_meV_per_magnetic_atom": 65}, {"order": "spins opposed in half of the Co1–Co2 pairs at 2.46 Å, half of the Co2–Ni pairs at 2.47 Å and none of the Co1–Ni pairs at 4.03 Å", "energy_meV_per_magnetic_atom": 149}, {"order": "spins opposed in all of the Co1–Co2 pairs at 2.46 Å, none of the Co2–Ni pairs at 2.47 Å and all of the Co1–Ni pairs at 4.03 Å", "energy_meV_per_magnetic_atom": 189}]}, "structure": {"cell": {"a": 2.467, "c": 8.058}, "sites": [["Co", "1a", 0, 0, 0], ["Co", "2h", "1/3", "2/3", 0.2492], ["Ni", "1b", 0, 0, 0.5]], "relaxed_in": "r²SCAN", "starting_structure": "a calculated one from the Alexandria database"}, "ground_state": {"method": "r²SCAN", "program": "dft", "energy_above_hull_meV_per_atom": 26}, "notes_on_the_results": {"notes": ["By their coarse meshes of k-points, the list's energies can be several meV off.", "The polarisation is averaged over about 0.1 eV, and is negative since it favours the minority spin.", "The crystal lies 26 meV per atom above another structure of this formula, one from the Materials Project in space group P6_3/mmc.", "This is the lowest state found from 12 collinear starts. The list's distances and energies, per Co or Ni atom, are from rougher runs with fewer k-points, on the structure relaxed from parallel spins. With the two compared states relaxed and with the full k-points, the best other state lies 62 meV per Co or Ni atom higher. The list leaves out further states, from +160 up."]}}